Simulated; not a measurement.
{"material": "ScIr₂ on 3C-SiC(001)", "family": "contacts to silicon carbide", "design": {"semiconductor": "3C-SiC", "face": "(001)", "contact": "ScIr2"}, "name": "ScIr₂ on 3C-SiC(001)", "semiconductor": "3C-SiC", "semiconductor_face": "(001)", "contact": "ScIr2", "contact_structure": "relaxed from COD 2310175", "contact_space_group": "Fd-3m", "spin": "none, so any magnetic order is left out", "terminating_element": null, "segregated_element": null, "method": "Periodic cells of alternating semiconductor and contact, each with two interfaces and its own orientation of the contact, which takes the strain. The learned potential PET-MAD chose each cell's endings and arrangement. Our DFT code then relaxed all but the semiconductor's middle in r²SCAN (PAW, 480 eV). A barrier joins r²SCAN's Fermi level to the bulk's HSE06 band edges through the electrostatic potential in that middle, with spin–orbit coupling in the valence edge. It and the interface energy are means of the cell's two interfaces. The interface energy is against the bulk semiconductor and the strained contact, whose strain energy is the learned potential's, at the chemical potentials given, which are in the middle of any range that is left free, and against the pure element for any added atoms. That with no reservoir has each cell at the potentials that favour it least, of those that the two crystals allow. A relaxation has settled once its forces are under 0.12 eV/Å and the next step promises under 0.03 eV, or once they are under 0.35 eV/Å and two steps have gained under 0.03 eV.", "check_against_measurements": {"summary": "This method failed its comparison with measurements on such contacts. Against 8 published barriers of cleanly laid or reacted contacts on bare 6H-SiC, it was 0.39 eV off (root mean square), and 0.18 eV too high on average. Seven more, on oxygen-covered 3C-SiC, were 0.71 eV too low. Over all 15, the difference between two contacts was 0.51 eV off, which is worse than the 0.41 eV of predicting none, and had the right sign in only 12 of 23 pairs that differ by 0.2 eV or more. Most compounds, and interface energies, are unchecked. The calculated gaps are 0.11 to 0.14 eV under the measured ones in Hara's thesis (Kyoto University). So these values are this method's, and aren't known to be a real contact's.", "properties": {}}, "notes": ["with one cell, the barrier is that of the arrangement found, and another search could give a different one", "every interface is clean and at 0 K; the search lets the outer 3 to 4 Å of each crystal mix, which for a reactive metal can take up most or all of the contact, as that may be only 11 Å thick", "the search is short and can miss the lowest arrangement, and the barriers have no image lowering or band bending", "the k-mesh is shifted to leave out the zone's centre, so states at a band's very edge aren't sampled; a negative barrier means that the Fermi level lies in the band, and its size is rough", "VASP supplied the band edges' small steps from the k-mesh to the true extrema, and the spin–orbit shift"], "electron_barrier_eV": 0.77, "hole_barrier_eV": 1.45, "hse06_band_gap_eV": 2.22, "interface_energy_J_per_m2": 1.13, "interface_energy_with_no_reservoir_J_per_m2": 1.54, "values_are": "means over the cells", "cells_without_a_result": 0, "barrier_standard_error_eV": 0.27, "barrier_standard_error_is": "from the 0.27 eV by which such a contact's cells usually scatter", "chemical_potentials_against_the_elements_eV": {"Si": -0.36, "C": -0.36, "Sc": -1.24, "Ir": -0.62}, "cells": [{"contact_face": "(100)", "contact_strains_percent": [-6.5, -6.5], "area_angstrom2": 47.4, "formula": "C50Ir27Sc14Si55", "electron_barrier_eV": 0.77, "hole_barrier_eV": 1.45, "interface_energy_J_per_m2": 1.13, "rough_electron_barriers_at_the_semiconductors_upper_and_lower_faces_from_the_field_in_its_middle_eV": [0.87, 0.68], "k_mesh": [4, 4, 1], "largest_force_eV_per_angstrom": 0.115, "relaxation_settled": true, "thickest_mixed_layer_angstrom": 0.6, "contact_atoms": 41, "contact_atoms_over_3.6_angstrom_from_the_semiconductors": 25, "structure_from_the_learned_potential": {"lattice_angstrom": [[3.079, 6.157, 0.0], [-6.157, 3.079, 0.0], [2.077, 2.541, 37.62]], "species": ["Sc", "Sc", "Ir", "Ir", "Ir", "Ir", "Sc", "Sc", "Si", "Ir", "Ir", "Ir", "Ir", "Si", "Si", "Si", "Si", "Si", "C", "C", "C", "C", "C", "Si", "Si", "Si", "Si", "Si", "C", "C", "C", "C", "C", "Si", "Si", "Si", "Si", "Si", "C", "C", "C", "C", "C", "Si", "Si", "Si", "Si", "Si", "C", "C", "C", "C", "C", "Si", "Si", "Si", "Si", "Si", "C", "C", "C", "C", "C", "Si", "Si", "Si", "Si", "Si", "C", "C", "C", "C", "C", "Si", "Si", "Si", "Si", "Si", "C", "C", "C", "C", "C", "Si", "Si", "Si", "Si", "Si", "C", "C", "C", "C", "C", "Si", "Si", "Si", "Si", "Si", "C", "C", "C", "C", "C", "Si", "Si", "Si", "Si", "Si", "C", "C", "C", "C", "C", "Si", "Si", "Si", "Si", "Sc", "Sc", "Ir", "Ir", "Ir", "Sc", "Sc", "Ir", "Ir", "Ir", "Ir", "Sc", "Sc", "Ir", "Ir", "Ir", "Ir", "Sc", "Sc", "Ir", "Ir", "Ir", "Ir", "Sc", "Sc", "Ir", "Ir", "Ir", "Ir"], "cartesian_positions_angstrom": [[-2.971, 3.004, -15.479], [1.645, 4.528, -15.412], [-2.652, 5.753, -14.456], [-1.191, 1.286, -14.437], [-4.848, 4.652, -14.523], [-0.219, 6.234, -14.513], [-2.115, 8.301, -13.372], [-0.774, 3.833, -13.254], [-4.265, 6.229, -12.651], [1.495, 5.375, -12.608], [-2.826, 1.585, -12.201], [-3.161, 4.296, -12.152], [0.07, 1.498, -12.128], [-1.217, 7.72, -10.396], [-1.454, 4.58, -10.402], [1.125, 4.668, -10.36], [-4.628, 4.604, -10.312], [-1.438, 1.542, -10.308], [-1.542, 6.192, -9.323], [1.528, 3.108, -9.286], [-4.608, 3.043, -9.252], [1.512, 6.154, -9.231], [-1.526, 3.077, -9.212], [-3.08, 6.192, -8.222], [-3.085, 9.206, -8.182], [-0.016, 6.172, -8.158], [-3.064, 3.082, -8.155], [0.005, 3.077, -8.155], [-3.08, 4.645, -7.105], [0.006, 1.524, -7.088], [-3.078, 7.69, -7.081], [-0.005, 4.625, -7.075], [-3.085, 1.545, -7.065], [-4.614, 4.622, -5.999], [-1.546, 4.626, -5.994], [-1.535, 1.537, -5.991], [1.539, 4.619, -5.99], [-1.544, 7.7, -5.983], [-4.617, 3.085, -4.9], [1.538, 3.079, -4.901], [1.541, 6.157, -4.898], [-1.54, 3.082, -4.904], [-1.541, 6.159, -4.897], [0.0, 6.157, -3.81], [-3.079, 3.079, -3.81], [-3.079, 6.157, -3.81], [0.0, 0.0, -3.81], [0.0, 3.079, -3.81], [-3.079, 1.539, -2.721], [-3.079, 4.618, -2.721], [-3.079, 7.696, -2.721], [0.0, 1.539, -2.721], [0.0, 4.618, -2.721], [1.539, 4.618, -1.633], [-1.539, 1.539, -1.633], [-1.539, 4.618, -1.633], [-1.539, 7.696, -1.633], [-4.618, 4.618, -1.633], [1.539, 6.157, -0.544], [-1.539, 3.079, -0.544], [-1.539, 6.157, -0.544], [-4.618, 3.079, -0.544], [1.539, 3.079, -0.544], [-3.079, 6.157, 0.544], [0.0, 0.0, 0.544], [0.0, 3.079, 0.544], [0.0, 6.157, 0.544], [-3.079, 3.079, 0.544], [-3.079, 7.696, 1.633], [0.0, 1.539, 1.633], [0.0, 4.618, 1.633], [-3.079, 1.539, 1.633], [-3.079, 4.618, 1.633], [-1.539, 4.618, 2.721], [-1.539, 7.696, 2.721], [-4.618, 4.618, 2.721], [1.539, 4.618, 2.721], [-1.539, 1.539, 2.721], [-1.539, 6.157, 3.81], [-4.618, 3.079, 3.81], [1.539, 3.079, 3.81], [1.539, 6.157, 3.81], [-1.539, 3.079, 3.81], [0.001, 3.075, 4.901], [-0.001, 6.156, 4.899], [-3.078, 3.08, 4.902], [-3.078, 6.154, 4.905], [-0.0, -0.005, 4.902], [0.0, 4.618, 5.983], [-3.076, 1.543, 5.985], [0.001, 1.53, 5.986], [-3.082, 7.691, 5.996], [-3.076, 4.616, 5.998], [-1.534, 7.698, 7.078], [-4.622, 4.617, 7.083], [-1.536, 1.526, 7.08], [-1.528, 4.603, 7.084], [1.527, 4.624, 7.088], [-1.517, 6.149, 8.15], [1.497, 3.083, 8.17], [-4.613, 3.084, 8.172], [-1.52, 3.05, 8.178], [1.532, 6.162, 8.186], [-3.078, 6.201, 9.184], [-3.061, 3.008, 9.258], [0.011, 0.025, 9.278], [-0.013, 6.152, 9.301], [-0.02, 3.059, 9.32], [-3.071, 4.63, 10.157], [-3.053, 7.72, 10.232], [0.014, 7.642, 10.364], [-0.033, 4.582, 10.47], [0.002, 1.552, 10.533], [1.702, 4.677, 11.337], [-4.397, 4.507, 11.452], [-1.785, 4.892, 11.478], [-1.718, 1.298, 11.614], [-1.587, 7.795, 11.911], [-0.072, 3.16, 12.582], [-3.61, 6.093, 13.076], [-2.696, 3.442, 13.17], [1.732, 5.764, 13.354], [-0.861, 5.578, 14.358], [-5.24, 3.855, 14.323], [-1.089, 2.355, 14.974], [1.022, 3.742, 15.186], [-2.697, 7.41, 15.129], [-3.464, 2.225, 15.453], [1.481, 6.183, 16.359], [-3.153, 4.775, 16.236], [-1.15, 6.494, 17.045], [0.504, 1.9, 17.027], [-5.268, 2.549, 17.424], [-0.714, 4.048, 17.227], [-2.58, 2.378, 18.241], [-4.103, 6.942, 18.238], [-4.444, 4.151, 19.299], [0.213, 5.633, 19.19], [-2.212, 5.206, 19.138], [-0.699, 0.662, 19.101], [-0.294, 3.174, 20.187], [-1.821, 7.79, 20.18], [-2.791, 3.798, 21.37], [1.86, 5.352, 21.333], [-3.89, 6.0, 21.02], [-2.34, 1.372, 20.986]]}, "structure_relaxed_in_r2scan": {"lattice_angstrom": [[3.079, 6.157, 0.0], [-6.157, 3.079, 0.0], [2.061, 2.584, 37.724]], "species": ["Sc", "Sc", "Ir", "Ir", "Ir", "Ir", "Sc", "Sc", "Si", "Ir", "Ir", "Ir", "Ir", "Si", "Si", "Si", "Si", "Si", "C", "C", "C", "C", "C", "Si", "Si", "Si", "Si", "Si", "C", "C", "C", "C", "C", "Si", "Si", "Si", "Si", "Si", "C", "C", "C", "C", "C", "Si", "Si", "Si", "Si", "Si", "C", "C", "C", "C", "C", "Si", "Si", "Si", "Si", "Si", "C", "C", "C", "C", "C", "Si", "Si", "Si", "Si", "Si", "C", "C", "C", "C", "C", "Si", "Si", "Si", "Si", "Si", "C", "C", "C", "C", "C", "Si", "Si", "Si", "Si", "Si", "C", "C", "C", "C", "C", "Si", "Si", "Si", "Si", "Si", "C", "C", "C", "C", "C", "Si", "Si", "Si", "Si", "Si", "C", "C", "C", "C", "C", "Si", "Si", "Si", "Si", "Sc", "Sc", "Ir", "Ir", "Ir", "Sc", "Sc", "Ir", "Ir", "Ir", "Ir", "Sc", "Sc", "Ir", "Ir", "Ir", "Ir", "Sc", "Sc", "Ir", "Ir", "Ir", "Ir", "Sc", "Sc", "Ir", "Ir", "Ir", "Ir"], "cartesian_positions_angstrom": [[-2.961, 2.912, -15.495], [1.645, 4.433, -15.392], [-2.559, 5.655, -14.426], [-1.135, 1.2, -14.459], [-4.808, 4.592, -14.551], [-0.178, 6.189, -14.59], [-2.078, 8.282, -13.34], [-0.772, 3.781, -13.134], [-4.225, 6.168, -12.683], [1.52, 5.305, -12.622], [-2.809, 1.47, -12.165], [-3.161, 4.253, -12.129], [0.058, 1.469, -12.122], [-1.234, 7.715, -10.398], [-1.486, 4.578, -10.377], [1.173, 4.676, -10.362], [-4.621, 4.606, -10.305], [-1.444, 1.556, -10.287], [-1.543, 6.19, -9.323], [1.524, 3.109, -9.291], [-4.608, 3.046, -9.252], [1.528, 6.161, -9.222], [-1.524, 3.08, -9.197], [-3.082, 6.194, -8.216], [-3.077, 9.199, -8.166], [-0.011, 6.177, -8.156], [-3.068, 3.082, -8.148], [0.009, 3.077, -8.146], [-3.079, 4.644, -7.102], [0.009, 1.523, -7.083], [-3.076, 7.686, -7.069], [-0.009, 4.629, -7.077], [-3.084, 1.547, -7.06], [-4.614, 4.625, -5.996], [-1.546, 4.626, -5.99], [-1.534, 1.534, -5.987], [1.536, 4.62, -5.991], [-1.54, 7.699, -5.979], [-4.616, 3.087, -4.901], [1.538, 3.083, -4.901], [1.542, 6.155, -4.898], [-1.54, 3.081, -4.905], [-1.541, 6.16, -4.896], [0.0, 6.157, -3.81], [-3.079, 3.079, -3.81], [-3.079, 6.157, -3.81], [0.0, 0.0, -3.81], [0.0, 3.079, -3.81], [-3.079, 1.539, -2.721], [-3.079, 4.618, -2.721], [-3.079, 7.696, -2.721], [0.0, 1.539, -2.721], [0.0, 4.618, -2.721], [1.539, 4.618, -1.633], [-1.539, 1.539, -1.633], [-1.539, 4.618, -1.633], [-1.539, 7.696, -1.633], [-4.618, 4.618, -1.633], [1.539, 6.157, -0.544], [-1.539, 3.079, -0.544], [-1.539, 6.157, -0.544], [-4.618, 3.079, -0.544], [1.539, 3.079, -0.544], [-3.079, 6.157, 0.544], [0.0, 0.0, 0.544], [0.0, 3.079, 0.544], [0.0, 6.157, 0.544], [-3.079, 3.079, 0.544], [-3.079, 7.696, 1.633], [0.0, 1.539, 1.633], [0.0, 4.618, 1.633], [-3.079, 1.539, 1.633], [-3.079, 4.618, 1.633], [-1.539, 4.618, 2.721], [-1.539, 7.696, 2.721], [-4.618, 4.618, 2.721], [1.539, 4.618, 2.721], [-1.539, 1.539, 2.721], [-1.539, 6.157, 3.81], [-4.618, 3.079, 3.81], [1.539, 3.079, 3.81], [1.539, 6.157, 3.81], [-1.539, 3.079, 3.81], [0.001, 3.077, 4.899], [-0.002, 6.16, 4.898], [-3.079, 3.079, 4.899], [-3.078, 6.156, 4.902], [-0.001, -0.005, 4.899], [0.004, 4.621, 5.982], [-3.077, 1.546, 5.988], [-0.002, 1.532, 5.983], [-3.077, 7.692, 5.994], [-3.076, 4.616, 5.991], [-1.534, 7.699, 7.081], [-4.622, 4.621, 7.073], [-1.537, 1.532, 7.079], [-1.529, 4.607, 7.074], [1.533, 4.622, 7.081], [-1.517, 6.144, 8.148], [1.51, 3.082, 8.16], [-4.612, 3.094, 8.168], [-1.518, 3.061, 8.168], [1.536, 6.161, 8.179], [-3.079, 6.19, 9.182], [-3.056, 3.037, 9.245], [0.012, 0.017, 9.27], [-0.012, 6.151, 9.29], [-0.01, 3.064, 9.298], [-3.07, 4.638, 10.182], [-3.057, 7.711, 10.233], [0.022, 7.666, 10.332], [-0.016, 4.572, 10.452], [0.004, 1.559, 10.516], [1.699, 4.654, 11.346], [-4.407, 4.494, 11.46], [-1.744, 4.935, 11.461], [-1.691, 1.296, 11.534], [-1.564, 7.769, 11.867], [-0.098, 3.172, 12.556], [-3.702, 6.099, 13.102], [-2.695, 3.532, 13.229], [1.625, 5.859, 13.302], [-0.945, 5.6, 14.296], [-5.313, 3.814, 14.288], [-1.081, 2.425, 14.909], [0.986, 3.808, 15.243], [-2.761, 7.367, 15.192], [-3.512, 2.175, 15.37], [1.411, 6.265, 16.325], [-3.158, 4.667, 16.236], [-1.217, 6.418, 17.038], [0.493, 1.86, 16.972], [-5.214, 2.558, 17.424], [-0.664, 4.009, 17.379], [-2.665, 2.366, 18.312], [-4.139, 6.95, 18.209], [-4.651, 4.171, 19.491], [0.035, 5.598, 19.386], [-2.37, 5.106, 19.072], [-0.837, 0.527, 18.993], [-0.327, 3.098, 20.286], [-1.884, 7.748, 20.25], [-2.869, 3.772, 21.468], [1.815, 5.349, 21.418], [-3.85, 6.014, 21.076], [-2.368, 1.378, 20.997]]}}], "notes_on_the_results": {"notes": ["the search could add or remove atoms at the chemical potentials given, as if from a reservoir, and the interface energy includes what that gained; had the two crystals been their only source, with pure elements left over, the same cells would give 1.54 J/m², or less if those elements reacted in turn"]}, "run_times": ["structure search with the learned potential PET-MAD (146 atoms): 533 s on 16 vCPUs (Intel Xeon).", "r²SCAN relaxation in our DFT code (146 atoms): 332 s on 16 vCPUs (Intel Xeon).", "r²SCAN single point in our DFT code (146 atoms): 709 s on 16 vCPUs (Intel Xeon)."]}